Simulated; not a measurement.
{"material": "amorphous SiO₂/largely crystalline HfO₂ with an oxide layer of 75% Pa and 25% V", "family": "dipole layers between amorphous silica and largely crystalline hafnia", "design": {"dopant": "V", "codopant": "Pa", "share": 75}, "added_cations_1e14_per_cm2": {"Pa": 5.44, "V": 1.81}, "method": "Learned potentials made this structure. NEP89 quenched the two films, and PET-MAD relaxed them, and then, with every mass set to 25 u, melted the middle of the stack at 5000 K, held it at 3200 K for 4.5 ps, cooled it to 1400 K in 9 ps and then to 100 K, and relaxed it. r²SCAN at 500 eV (PAW, Γ point, dipole correction) then relaxed it for up to 12 steps, towards 0.12 eV/Å. Atoms tagged 0 stayed where the potentials put them, and those tagged 2 moved as one body. The undoped stacks' and crystalline oxides' values were calculated beforehand in the DFT code, with the same PAW files. A threshold shift is the vacuum step of a blank, which is the same stack with a layer of HfO₂, less this stack's.", "check_against_measurements": "This method missed its check: for six elements, differences between mean shifts were 0.32 V off, where 0.25 was allowed and predicting no change gives 0.44. That supports a large change's direction, and not its size. The other quantities are unchecked. No measured shift was compared for Pa. No measured shift was compared for V.", "limits": "There is no silicon channel, gate metal or fixed charge, and the layer was put at the interface by hand. The potentials have no explicit long-range electrostatics. PET-MAD's energies favour large dipoles more than r²SCAN's do, so it probably exaggerates differences between layers. The slab's free faces can set its gap. The melt's height is fixed by an assumed volume for each oxide, which the added thickness mostly repeats.", "note": "This is one small glass. Its step scatters from glass to glass by 0.6 to 1.2 V, depending on the layer, so only the mean of many is a prediction. A state's shares are as the DFT code divides it among the atoms, and another division would give other shares.", "zero_of_the_shifts": "The blank only adds HfO₂ to HfO₂, which should shift nothing, yet its vacuum step lies 0.26 ± 0.05 V from that of the stack with no layer, for an unknown cause. So the zero of these shifts is unsure by about that much, and those from the blank were mostly more negative than the measured ones.", "threshold_shift_of_all_cells_V": {"mean": -0.267, "standard_error": 0.06, "cells": 127, "mean_from_the_stack_with_no_layer": -0.001}, "r2SCAN": {"vacuum_step_hafnia_less_silica_eV": -1.554, "slab_gap_eV": 3.042, "highest_filled_state_shares": {"O": 0.95, "Si": 0.0, "Hf": 0.05, "Pa": 0.0, "V": 0.0}, "lowest_empty_state_shares": {"O": 0.17, "Si": 0.0, "Hf": 0.0, "Pa": 0.48, "V": 0.35}, "threshold_shift_V": 0.137, "largest_force_left_eV_per_angstrom": 0.042, "dopants": {"Pa": {"effective_coordination_number": 5.81, "oxygen_bond_angstrom": 2.202, "share_of_its_oxygens_on_Si": 0.39, "share_of_its_oxygens_on_Hf": 0.45}, "V": {"effective_coordination_number": 3.83, "oxygen_bond_angstrom": 1.709, "share_of_its_oxygens_on_Si": 0.25, "share_of_its_oxygens_on_Hf": 0.12}}, "Si_O_Si_bridges": 41, "oxygens_on_one_Si": 14, "O_O_bonds": 0}, "structure_from_the_learned_potentials": {"cell_angstrom": [10.5, 10.5, 30.0], "elements": "O O O O O O Si O O O O O Si Si O O Si O O Si O O Si Si O O O Si O Si Si O O O O O Si O O O Si O O Si Si Si O Si Si Si Si Si O O Si Si O O O O O Si O O Si O O O O O O O Hf O Hf Hf O Hf Hf Hf O Hf O O O O O O O Hf Hf O Hf Hf O O O O Hf O O O Hf O O O O Hf O O O O O Hf O O O Hf Hf Hf O Hf O O O Hf Hf O O O O O O O O O O Hf Hf O O O Hf O O O O Pa O V Pa Pa Pa O O V O O O O O O O O O O O Pa Pa O O O", "tags": "1101110100001111010000111111010101100110101000101111100111111001100000012111212122221221212121112122112121121112211121111222212211221222212111221111111111111111111111111111", "positions_angstrom": [[1.546, 2.38, 13.534], [10.472, 6.632, 19.315], [5.738, 10.232, 6.326], [2.107, 4.645, 12.225], [8.727, 8.699, 17.107], [4.301, 0.701, 10.796], [6.43, 6.566, 7.555], [4.822, 2.369, 17.917], [1.25, 0.537, 7.44], [0.655, 1.933, 5.319], [3.642, 8.702, 6.765], [6.142, 5.999, 9.076], [3.729, 4.613, 11.978], [5.084, 6.76, 10.062], [10.065, 1.324, 9.1], [5.593, 9.326, 13.001], [0.728, 7.141, 7.956], [2.234, 1.816, 9.497], [9.621, 7.134, 5.409], [8.644, 1.46, 8.294], [10.139, 5.967, 7.713], [3.02, 0.403, 5.647], [1.42, 4.008, 13.552], [7.934, 1.262, 15.198], [8.133, 8.686, 12.272], [8.56, 0.492, 11.281], [10.466, 9.195, 11.103], [7.304, 5.85, 14.103], [0.461, 9.756, 5.214], [6.569, 8.238, 12.318], [0.999, 1.764, 8.476], [4.265, 5.745, 10.987], [2.16, 6.698, 7.303], [1.009, 7.425, 9.522], [4.143, 3.176, 11.408], [4.944, 6.432, 6.84], [1.363, 0.512, 5.823], [7.773, 2.283, 9.388], [10.113, 10.298, 13.414], [7.773, 0.113, 8.068], [3.243, 0.515, 9.601], [8.379, 9.39, 5.897], [8.602, 4.231, 20.92], [7.14, 9.61, 6.954], [4.124, 10.233, 6.704], [3.674, 7.267, 7.475], [4.649, 1.419, 13.371], [10.28, 2.947, 6.304], [1.363, 8.614, 10.558], [9.312, 9.8, 12.07], [2.515, 8.288, 13.35], [7.942, 1.944, 10.973], [6.547, 2.053, 15.622], [0.056, 8.493, 7.36], [9.87, 8.713, 5.907], [4.896, 1.815, 11.827], [2.256, 8.032, 11.788], [1.208, 7.67, 14.153], [1.949, 4.739, 14.904], [8.466, 6.694, 14.877], [5.233, 9.678, 20.708], [9.252, 5.818, 6.357], [8.962, 2.128, 6.842], [5.908, 7.888, 10.869], [8.959, 3.472, 13.182], [9.746, 4.379, 5.713], [3.961, 7.389, 9.07], [6.796, 8.162, 7.618], [7.65, 5.815, 6.762], [4.055, 0.388, 8.198], [0.745, 3.134, 7.62], [2.278, 9.744, 9.849], [5.134, 6.759, 23.256], [9.844, 4.131, 18.773], [2.843, 2.78, 16.994], [8.568, 5.723, 19.523], [5.134, 2.875, 24.729], [6.927, 8.549, 20.657], [3.384, 4.171, 24.359], [1.542, 0.36, 19.513], [1.634, 2.876, 24.732], [6.885, 9.422, 24.357], [10.384, 0.392, 22.971], [6.884, 2.921, 22.775], [8.917, 0.931, 16.451], [5.136, 8.127, 24.727], [5.134, 0.068, 24.781], [10.303, 4.256, 13.67], [3.382, 2.92, 22.774], [1.871, 5.753, 19.46], [3.384, 9.422, 24.357], [10.321, 1.501, 19.119], [6.882, 4.171, 24.359], [10.232, 2.99, 20.565], [1.644, 9.499, 21.001], [1.42, 4.196, 20.661], [3.384, 0.393, 22.967], [8.175, 5.925, 17.484], [8.632, 6.758, 23.257], [10.388, 8.172, 22.771], [6.827, 9.662, 18.795], [8.626, 1.722, 21.16], [10.384, 9.419, 24.358], [7.115, 1.717, 18.908], [3.385, 5.644, 22.97], [3.795, 7.512, 13.958], [5.077, 2.057, 20.911], [1.634, 6.757, 23.255], [0.88, 9.529, 16.167], [0.821, 2.536, 16.349], [1.885, 4.646, 17.681], [8.634, 8.126, 24.728], [8.634, 0.068, 24.786], [7.021, 2.848, 20.613], [6.352, 7.778, 16.213], [5.11, 7.108, 21.147], [10.385, 2.919, 22.777], [5.247, 0.437, 18.757], [10.462, 8.242, 20.624], [3.191, 2.968, 20.646], [0.234, 9.421, 18.885], [5.135, 1.508, 23.256], [3.385, 8.171, 22.772], [1.634, 5.317, 24.782], [5.134, 5.317, 24.784], [5.163, 6.046, 19.314], [1.634, 1.508, 23.259], [8.635, 2.877, 24.732], [6.926, 7.074, 19.321], [3.785, 4.705, 19.952], [8.63, 5.317, 24.785], [6.883, 5.644, 22.969], [1.56, 1.676, 21.157], [6.888, 8.172, 22.771], [1.634, 8.126, 24.726], [6.886, 0.396, 22.969], [1.635, 0.067, 24.784], [3.485, 8.555, 20.675], [10.383, 4.171, 24.361], [1.717, 6.995, 21.141], [4.222, 3.715, 15.881], [8.689, 7.033, 21.148], [8.636, 1.509, 23.26], [10.382, 5.644, 22.971], [7.272, 10.42, 14.622], [6.313, 5.228, 15.236], [5.134, 10.351, 16.836], [4.035, 5.784, 15.254], [8.459, 3.704, 16.314], [1.18, 7.831, 15.899], [10.331, 4.426, 16.669], [8.785, 0.03, 18.437], [6.303, 3.687, 16.967], [2.54, 2.119, 18.901], [2.655, 9.849, 13.782], [7.908, 7.368, 16.459], [8.748, 9.485, 20.49], [2.701, 7.379, 16.418], [5.012, 5.565, 17.41], [0.128, 6.657, 16.504], [8.966, 3.019, 11.64], [3.393, 7.179, 19.154], [6.606, 4.454, 19.344], [7.813, 4.578, 13.286], [8.786, 2.147, 14.113], [3.369, 10.074, 19.121], [2.907, 1.131, 15.823], [5.088, 10.383, 14.778], [1.097, 0.693, 14.747], [4.388, 4.84, 13.427], [6.498, 6.84, 13.141], [6.485, 2.03, 11.643]]}, "structure_after_r2SCAN": {"cell_angstrom": [10.5, 10.5, 30.0], "elements": "O O O O O O Si O O O O O Si Si O O Si O O Si O O Si Si O O O Si O Si Si O O O O O Si O O O Si O O Si Si Si O Si Si Si Si Si O O Si Si O O O O O Si O O Si O O O O O O O Hf O Hf Hf O Hf Hf Hf O Hf O O O O O O O Hf Hf O Hf Hf O O O O Hf O O O Hf O O O O Hf O O O O O Hf O O O Hf Hf Hf O Hf O O O Hf Hf O O O O O O O O O O Hf Hf O O O Hf O O O O Pa O V Pa Pa Pa O O V O O O O O O O O O O O Pa Pa O O O", "tags": "1101110100001111010000111111010101100110101000101111100111111001100000012111212122221221212121112122112121121112211121111222212211221222212111221111111111111111111111111111", "positions_angstrom": [[1.429, 2.401, 13.556], [10.174, 6.706, 19.351], [5.738, 10.232, 6.326], [1.994, 4.645, 12.207], [8.461, 8.752, 17.121], [4.258, 0.689, 10.798], [6.43, 6.566, 7.555], [4.541, 2.366, 17.936], [1.25, 0.537, 7.44], [0.655, 1.933, 5.319], [3.642, 8.702, 6.765], [6.142, 5.999, 9.076], [3.624, 4.623, 11.968], [5.066, 6.74, 10.062], [10.063, 1.327, 9.103], [5.458, 9.281, 13.069], [0.728, 7.141, 7.956], [2.235, 1.821, 9.491], [9.621, 7.134, 5.409], [8.644, 1.46, 8.294], [10.139, 5.967, 7.713], [3.02, 0.403, 5.647], [1.3, 4.031, 13.548], [7.741, 1.319, 15.241], [8.026, 8.706, 12.327], [8.441, 0.483, 11.248], [10.348, 9.199, 11.067], [7.141, 5.805, 14.142], [0.461, 9.756, 5.214], [6.465, 8.233, 12.364], [0.999, 1.764, 8.476], [4.222, 5.729, 10.978], [2.16, 6.698, 7.303], [0.979, 7.428, 9.527], [4.041, 3.182, 11.404], [4.944, 6.432, 6.84], [1.363, 0.512, 5.823], [7.763, 2.307, 9.366], [10.018, 10.346, 13.379], [7.773, 0.113, 8.068], [3.214, 0.503, 9.587], [8.379, 9.39, 5.897], [8.3, 4.275, 20.921], [7.14, 9.61, 6.954], [4.124, 10.233, 6.704], [3.674, 7.267, 7.475], [4.597, 1.449, 13.352], [10.28, 2.947, 6.304], [1.272, 8.644, 10.549], [9.206, 9.807, 12.05], [2.355, 8.331, 13.381], [7.872, 1.955, 10.948], [6.346, 2.067, 15.707], [0.056, 8.493, 7.36], [9.87, 8.713, 5.907], [4.828, 1.837, 11.796], [2.132, 8.099, 11.816], [1.022, 7.735, 14.169], [1.854, 4.784, 14.885], [8.323, 6.612, 14.935], [4.922, 9.72, 20.702], [9.252, 5.818, 6.357], [8.962, 2.128, 6.842], [5.863, 7.868, 10.898], [8.834, 3.48, 13.19], [9.746, 4.379, 5.713], [3.961, 7.389, 9.07], [6.796, 8.162, 7.618], [7.65, 5.815, 6.762], [4.055, 0.388, 8.198], [0.745, 3.134, 7.62], [2.213, 9.759, 9.844], [4.828, 6.841, 23.27], [9.632, 4.216, 18.815], [2.615, 2.84, 17.003], [8.282, 5.78, 19.562], [4.827, 2.957, 24.743], [6.628, 8.59, 20.666], [3.078, 4.253, 24.373], [1.261, 0.414, 19.527], [1.328, 2.957, 24.745], [6.579, 9.504, 24.371], [10.078, 0.474, 22.985], [6.578, 3.003, 22.789], [8.728, 0.928, 16.47], [4.83, 8.209, 24.741], [4.828, 0.149, 24.795], [10.176, 4.27, 13.677], [3.076, 3.002, 22.788], [1.56, 5.799, 19.494], [3.078, 9.503, 24.371], [10.034, 1.549, 19.139], [6.576, 4.253, 24.373], [9.948, 3.039, 20.58], [1.356, 9.566, 21.012], [1.138, 4.248, 20.698], [3.078, 0.475, 22.981], [7.973, 5.946, 17.513], [8.326, 6.839, 23.271], [10.081, 8.254, 22.784], [6.572, 9.732, 18.847], [8.323, 1.774, 21.163], [10.078, 9.501, 24.372], [6.852, 1.796, 18.868], [3.079, 5.726, 22.984], [3.616, 7.496, 13.954], [4.784, 2.119, 20.937], [1.328, 6.839, 23.269], [0.709, 9.585, 16.187], [0.612, 2.624, 16.286], [1.598, 4.688, 17.69], [8.328, 8.208, 24.742], [8.328, 0.15, 24.8], [6.724, 2.884, 20.613], [6.166, 7.747, 16.145], [4.815, 7.16, 21.148], [10.079, 3.001, 22.791], [4.945, 0.448, 18.734], [10.167, 8.314, 20.644], [2.9, 3.022, 20.664], [-0.071, 9.495, 18.911], [4.829, 1.59, 23.27], [3.079, 8.252, 22.786], [1.328, 5.399, 24.796], [4.828, 5.399, 24.798], [4.855, 6.097, 19.308], [1.328, 1.589, 23.272], [8.329, 2.958, 24.746], [6.634, 7.112, 19.32], [3.486, 4.744, 19.935], [8.324, 5.399, 24.799], [6.576, 5.725, 22.983], [1.268, 1.738, 21.164], [6.582, 8.254, 22.785], [1.328, 8.208, 24.74], [6.58, 0.477, 22.983], [1.329, 0.148, 24.798], [3.183, 8.599, 20.683], [10.077, 4.253, 24.375], [1.431, 7.06, 21.153], [4.06, 3.77, 15.958], [8.378, 7.094, 21.165], [8.33, 1.59, 23.274], [10.076, 5.725, 22.985], [7.065, 10.497, 14.628], [6.139, 5.172, 15.262], [4.912, 10.334, 16.831], [3.876, 5.816, 15.251], [8.242, 3.68, 16.435], [0.989, 7.883, 15.917], [10.078, 4.48, 16.715], [8.509, 0.079, 18.469], [6.07, 3.707, 17.041], [2.26, 2.172, 18.906], [2.529, 9.88, 13.87], [7.717, 7.378, 16.471], [8.459, 9.532, 20.508], [2.513, 7.412, 16.394], [4.806, 5.626, 17.395], [-0.073, 6.729, 16.543], [8.899, 2.997, 11.665], [3.088, 7.217, 19.161], [6.294, 4.486, 19.344], [7.665, 4.562, 13.286], [8.622, 2.188, 14.164], [3.072, 10.113, 19.104], [2.714, 1.193, 15.837], [4.907, 10.434, 14.763], [0.911, 0.754, 14.781], [4.237, 4.859, 13.44], [6.379, 6.834, 13.191], [6.409, 2.082, 11.596]]}, "run_times": ["melt and quench of 2 cells with the learned potential PET-MAD, 64 runs (172 atoms): 1,989 to 6,439 s each on 4 vCPUs (AMD EPYC, Intel Xeon).", "r²SCAN relaxation, 128 runs (172 atoms): 423 to 2,079 s each on 16 vCPUs (AMD EPYC, Intel Xeon).", "HSE06 single point, 4 runs (172 atoms): 623 to 1,666 s each on 16 vCPUs (AMD EPYC, Intel Xeon)."]}